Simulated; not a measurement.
{"formula": "Ba2Pt4SnAs3", "space_group": "P-4m2", "property": "plasma frequency and Fermi velocity", "method": {"name": "r²SCAN", "program": "The DFT code and BoltzTraP2 26.3.1", "known_error": "In our tests on 28 metals, its plasma frequencies missed the measured ones by 13% in the median and were mostly too high, most of all in the magnets Fe and FeSn, at 1.7 and 2.6 times the measured."}, "notes": ["BoltzTraP2 interpolated the bands from 252 irreducible k-points. The sums over the Fermi surface are at 300 K, without spin–orbit coupling. The plasma frequency is Drude's, unscreened. All electrons are taken to have one mean free path λ, which isn't calculated. Correlations that make electrons heavier are left out."], "values": {"plasma_frequency_eV": 3.92, "rms_fermi_velocity_1e5_m_per_s": 4.62, "resistivity_times_mean_free_path_1e-16_ohm_m2": 16.1, "lowest_plasma_frequency_eV": 2.49, "highest_plasma_frequency_eV": 4.46, "resistivity_times_mean_free_path_along_best_axis_1e-16_ohm_m2": 12.8, "resistivity_times_mean_free_path_along_worst_axis_1e-16_ohm_m2": 33.3}, "structure": {"cell": {"a": 4.604, "c": 10.291}, "sites": [["Ba", "2g", 0, 0.5, 0.2437], ["Pt", "1a", 0, 0, 0], ["Pt", "1b", 0.5, 0.5, 0], ["Pt", "2g", 0, 0.5, 0.6293], ["Sn", "1c", 0.5, 0.5, 0.5], ["As", "1d", 0, 0, 0.5], ["As", "2g", 0, 0.5, 0.8808]], "relaxed_in": "r²SCAN", "starting_structure": "a calculated one from the Alexandria database"}, "ground_state": {"method": "r²SCAN", "program": "dft", "energy_above_hull_meV_per_atom": 123, "magnetic_order": "none"}, "notes_on_the_results": {"notes": ["The plasma frequency is 4.46 eV in the ab plane and 2.49 along c, with a root mean square of 3.92. On their own k-mesh, these sums have 0.60 states per eV and atom at the Fermi level.", "The resistivity times λ is 12.8 × 10⁻¹⁶ Ω m² in the ab plane and 33.3 along c, with a harmonic mean of 16.1."]}, "run_times": {"this_property": ["r²SCAN single point with band energies (10 atoms, 196 k-points, bands at 50 k-points): 51 s on 4 vCPUs (Intel Xeon).", "r²SCAN single point with band energies, 4 runs (10 atoms, 196 k-points): from 19 s (bands at 105 k-points) to 60 s (bands at 320 k-points) on 16 vCPUs (Intel Xeon), summing to 3.0 min.", "BoltzTraP2, band interpolation and Boltzmann transport, 3 runs (10 atoms, 6 bands): from 5 s (252 irreducible k-points) to 7 s (50 irreducible k-points) on 4 vCPUs (AMD EPYC), summing to 18 s.", "Together these used 52 vCPU-minutes."]}}